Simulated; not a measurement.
{"formula": "Sc3TeSe", "space_group": "P2_1/m", "property": "electric field gradients and quadrupole couplings", "method": {"name": "r²SCAN", "program": "dft", "known_error": "In our tests on 74 crystals, none a known magnet or with a U, 83 quadrupole couplings lay typically 10% from the measured ones, but small ones can be far off, and in four salts with nearly degenerate d orbitals Fe's Mössbauer splittings were mostly 1.6 to 3 times too large."}, "notes": ["The gradients are for atoms at rest. Vzz is the tensor's principal value of largest size. A coupling is the size of eQVzz/h, for the isotope's tabulated quadrupole moment Q (Stone, IAEA, INDC(NDS)-0833, 2021). A site's number counts its element's sites in the structure's order.", "Spin–orbit coupling is left out, which can move the gradients at and beside Te. In our tests it moved some heavy elements' by next to nothing, and Bi's in Bi₂Se₃ by over half.", "The gradients are those of the magnetic state, whose order, uneven filling of the orbitals or slight distortion can give a site a gradient or an asymmetry that the structure's symmetry forbids. Where it makes a site's atoms differ, the largest is given. An NQR line leaves out the hyperfine field of that order, which would split it."], "caution": "Some of these results are doubtful; see the notes after them.", "structure": {"cell": {"a": 6.432, "b": 3.93, "c": 8.971, "beta": 95.42}, "sites": [["Sc", "2e", 0.0225, 0.25, 0.1726], ["Sc", "2e", 0.5227, 0.25, 0.1757], ["Sc", "2e", 0.6921, 0.25, 0.5806], ["Te", "2e", 0.2049, 0.25, 0.6563], ["Se", "2e", 0.7383, 0.25, 0.9285]], "relaxed_in": "r²SCAN", "starting_structure": "a calculated one from the Alexandria database"}, "values": {"sites": {"Sc1": {"Vzz_1e21_V_per_m2": -3.79, "asymmetry": 0.1, "Vzz_axis": "at 60° to its shortest bond (to Se)", "isotope": "45Sc", "quadrupole_coupling_size_MHz": 20.2, "highest_NQR_line_MHz": 4.32}, "Sc2": {"Vzz_1e21_V_per_m2": -3.39, "asymmetry": 0.41, "Vzz_axis": "at 64° to its shortest bond (to Se)", "isotope": "45Sc", "quadrupole_coupling_size_MHz": 18.0, "highest_NQR_line_MHz": 3.79}, "Sc3": {"Vzz_1e21_V_per_m2": -3.31, "asymmetry": 0.92, "Vzz_axis": "along b", "isotope": "45Sc", "quadrupole_coupling_size_MHz": 17.6, "highest_NQR_line_MHz": 3.43}, "Te": {"Vzz_1e21_V_per_m2": 13.1, "asymmetry": 0.02}, "Se": {"Vzz_1e21_V_per_m2": 4.9, "asymmetry": 0.39}}}, "ground_state": {"method": "r²SCAN", "program": "dft", "energy_above_hull_meV_per_atom": 90, "magnetic_order": "antiferromagnetic"}, "notes_on_the_results": {"notes": ["At Te and Se, a coarser mesh of k-points may change the gradient by up to a quarter, or by 0.04 × 10²¹ V/m² where it is small.", "Where the asymmetry is near 1, Vzz's sign and axis say little.", "The remaining notes are on the crystal's structure and ground state.", "Only some starts reach its moments, and DFT often gives such a metal moments that the real one lacks, so this one's may not be real.", "In its magnetic order, a distortion shifts atoms by up to 0.01 Å, which is averaged out in the structure that is given."]}, "run_times": {"this_property": ["r²SCAN single point with electric field gradients, 2 runs (20 atoms, spin-polarised): 3.9 min (210 k-points) and 8.2 min (432 k-points) on 16 vCPUs (AMD EPYC)."]}}